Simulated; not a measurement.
{"series": "Wurtzites with 8 B on cation sites, in a cell of 48 formula units, as a film at -1% strain", "what_changes": "the host", "about": "These values are gathered from the members' own records, and the series may have further members that aren't given here. A pair of members is compared in the methods that have both. The methods disagree on it if two put it in opposite orders, each by more than any stated margin, and it's otherwise too close to tell if one is within that margin. Signs are counted likewise. A percentage is null where the mean size is within the margin. Agreement between methods doesn't show that they're right.", "quantities": [{"quantity": "the wurtzite phase's gap, in eV", "methods_and_checks": ["DFT, from structures that the learned potential PET-MAD proposed. Each semilocal functional has its own relaxations, and any other method is a single point on those of r²SCAN+rVV10. A film is a bulk cell, strained from its own composition's stress-free wurtzite phase. The gap counts a defect's level. The nearest checks against measurements follow. The HSE06 gap, against AlScN, AlBN, AlYN and ZnMgO films: 12% off on 13 values (mark 10%); the changes are 39% off; 7 of 8 go the right way. This missed our marks."], "members": [{"member": "AlN", "r²SCAN+rVV10": 5.15, "r²SCAN": 5.15, "PBEsol": 4.39, "LDA": 4.63, "HSE06": 5.91}, {"member": "GaN", "r²SCAN+rVV10": 2.77, "r²SCAN": 2.71, "PBEsol": 2.35, "LDA": 2.59, "HSE06": 3.66}, {"member": "Al0.67Sc0.33N", "r²SCAN+rVV10": 2.52, "r²SCAN": 2.5, "PBEsol": 2.21, "LDA": 2.2, "HSE06": 3.38}], "agreement": {"margin": 0.03, "all methods": {"on_each_member's_sign": {"agree": 3, "disagree": 0}, "on_each_pair's_order": {"agree": 3, "disagree": 0}}, "r²SCAN against r²SCAN+rVV10": {"on_each_member's_sign": {"agree": 3, "disagree": 0}, "on_each_pair's_order": {"agree": 3, "disagree": 0}, "mean_difference": -0.0267, "mean_absolute_difference_as_percent_of_the_mean_size": 0.8, "mean_absolute_difference_in_changes_between_members_as_percent_of_their_mean_size": 2.3}, "PBEsol against r²SCAN+rVV10": {"on_each_member's_sign": {"agree": 3, "disagree": 0}, "on_each_pair's_order": {"agree": 3, "disagree": 0}, "mean_difference": -0.497, "mean_absolute_difference_as_percent_of_the_mean_size": 14.3, "mean_absolute_difference_in_changes_between_members_as_percent_of_their_mean_size": 17.1}, "LDA against r²SCAN+rVV10": {"on_each_member's_sign": {"agree": 3, "disagree": 0}, "on_each_pair's_order": {"agree": 3, "disagree": 0}, "mean_difference": -0.34, "mean_absolute_difference_as_percent_of_the_mean_size": 9.8, "mean_absolute_difference_in_changes_between_members_as_percent_of_their_mean_size": 12.9}, "HSE06 against r²SCAN+rVV10": {"on_each_member's_sign": {"agree": 3, "disagree": 0}, "on_each_pair's_order": {"agree": 3, "disagree": 0}, "mean_difference": 0.837, "mean_absolute_difference_as_percent_of_the_mean_size": 24.0, "mean_absolute_difference_in_changes_between_members_as_percent_of_their_mean_size": 4.9}}}, {"quantity": "the barrier to uniform reversal by the layered hexagonal structure, in meV per formula unit", "methods_and_checks": ["DFT, from structures that the learned potential PET-MAD proposed. Each semilocal functional has its own relaxations, and any other method is a single point on those of r²SCAN+rVV10. A film is a bulk cell, strained from its own composition's stress-free wurtzite phase. A barrier is its top over the starting state, so it leaves out the larger climb from any lower structure on the way. Barriers have no measured values. The nearest checks against measurements follow, for r²SCAN+rVV10. The steepest slope of a uniform reversal's energy against its polarisation, in stress-free cells, against alloy films' coercive fields: 4.0 times as large on 9 values (mark 50%). This missed our marks. In clamped AlScN it's 6 times. Films switch by nuclei and moving walls. That slope's relative changes, against those of coercive fields: the changes are 39% off; 12 of 14 go the right way. This met our marks."], "members": [{"member": "AlN", "r²SCAN+rVV10": 402.9, "r²SCAN": 394.5, "PBEsol": 392.5, "LDA": 410.3, "HSE06": 398.2}, {"member": "GaN", "r²SCAN+rVV10": 439.2, "r²SCAN": 414.4, "PBEsol": 431.9, "LDA": 462.3, "HSE06": 419.8}, {"member": "Al0.67Sc0.33N", "r²SCAN+rVV10": 262.6, "r²SCAN": 267.2, "PBEsol": 233.6, "LDA": 233.9, "HSE06": 265.3}], "agreement": {"margin": 2.0, "all methods": {"on_each_member's_sign": {"agree": 3, "disagree": 0}, "on_each_pair's_order": {"agree": 3, "disagree": 0}}, "r²SCAN against r²SCAN+rVV10": {"on_each_member's_sign": {"agree": 3, "disagree": 0}, "on_each_pair's_order": {"agree": 3, "disagree": 0}, "mean_difference": -9.53, "mean_absolute_difference_as_percent_of_the_mean_size": 3.4, "mean_absolute_difference_in_changes_between_members_as_percent_of_their_mean_size": 16.6}, "PBEsol against r²SCAN+rVV10": {"on_each_member's_sign": {"agree": 3, "disagree": 0}, "on_each_pair's_order": {"agree": 3, "disagree": 0}, "mean_difference": -15.6, "mean_absolute_difference_as_percent_of_the_mean_size": 4.2, "mean_absolute_difference_in_changes_between_members_as_percent_of_their_mean_size": 12.3}, "LDA against r²SCAN+rVV10": {"on_each_member's_sign": {"agree": 3, "disagree": 0}, "on_each_pair's_order": {"agree": 3, "disagree": 0}, "mean_difference": 0.6, "mean_absolute_difference_as_percent_of_the_mean_size": 5.4, "mean_absolute_difference_in_changes_between_members_as_percent_of_their_mean_size": 29.3}, "HSE06 against r²SCAN+rVV10": {"on_each_member's_sign": {"agree": 3, "disagree": 0}, "on_each_pair's_order": {"agree": 3, "disagree": 0}, "mean_difference": -7.13, "mean_absolute_difference_as_percent_of_the_mean_size": 2.4, "mean_absolute_difference_in_changes_between_members_as_percent_of_their_mean_size": 12.5}}}, {"quantity": "the barrier on the lowest free path found, in meV per formula unit", "methods_and_checks": ["DFT, from structures that the learned potential PET-MAD proposed. Each semilocal functional has its own relaxations, and any other method is a single point on those of r²SCAN+rVV10. A film is a bulk cell, strained from its own composition's stress-free wurtzite phase. A barrier is its top over the starting state, so it leaves out the larger climb from any lower structure on the way. On a free path the rows of atoms needn't reverse in step, so its barrier depends on the cell's size. The main method is r²SCAN+rVV10. The other methods have only the saddle that is highest in the main one. Barriers have no measured values. The nearest checks against measurements follow, for r²SCAN+rVV10. The steepest slope of a uniform reversal's energy against its polarisation, in stress-free cells, against alloy films' coercive fields: 4.0 times as large on 9 values (mark 50%). This missed our marks. In clamped AlScN it's 6 times. Films switch by nuclei and moving walls. That slope's relative changes, against those of coercive fields: the changes are 39% off; 12 of 14 go the right way. This met our marks."], "members": [{"member": "AlN", "r²SCAN+rVV10": 84.2, "r²SCAN": 80.2, "PBEsol": 82.2, "LDA": 86.1, "HSE06": 80.3}, {"member": "GaN", "r²SCAN+rVV10": 114.7, "r²SCAN": 106.9, "PBEsol": 111.3, "LDA": 120.5, "HSE06": 104.6}, {"member": "Al0.67Sc0.33N", "note": "Its own record lists a doubt. In PBEsol and LDA no saddle was found near the free path's top, so it has no value there.", "r²SCAN+rVV10": 48.4, "r²SCAN": 48.2, "HSE06": 50.8}], "agreement": {"margin": 2.0, "all methods": {"on_each_member's_sign": {"agree": 3, "disagree": 0}, "on_each_pair's_order": {"agree": 3, "disagree": 0}}, "r²SCAN against r²SCAN+rVV10": {"on_each_member's_sign": {"agree": 3, "disagree": 0}, "on_each_pair's_order": {"agree": 3, "disagree": 0}, "mean_difference": -4.0, "mean_absolute_difference_as_percent_of_the_mean_size": 4.9, "mean_absolute_difference_in_changes_between_members_as_percent_of_their_mean_size": 11.5}, "HSE06 against r²SCAN+rVV10": {"on_each_member's_sign": {"agree": 3, "disagree": 0}, "on_each_pair's_order": {"agree": 3, "disagree": 0}, "mean_difference": -3.87, "mean_absolute_difference_as_percent_of_the_mean_size": 6.6, "mean_absolute_difference_in_changes_between_members_as_percent_of_their_mean_size": 18.9}, "PBEsol against r²SCAN+rVV10": {"on_each_member's_sign": {"agree": 2, "disagree": 0}, "on_each_pair's_order": {"agree": 1, "disagree": 0}, "mean_difference": -2.7, "mean_absolute_difference_as_percent_of_the_mean_size": 2.7, "mean_absolute_difference_in_changes_between_members_as_percent_of_their_mean_size": 4.6}, "LDA against r²SCAN+rVV10": {"on_each_member's_sign": {"agree": 2, "disagree": 0}, "on_each_pair's_order": {"agree": 1, "disagree": 0}, "mean_difference": 3.85, "mean_absolute_difference_as_percent_of_the_mean_size": 3.9, "mean_absolute_difference_in_changes_between_members_as_percent_of_their_mean_size": 12.8}}}, {"quantity": "the polarisation that reverses by the layered hexagonal structure, in μC/cm²", "methods_and_checks": ["DFT, from structures that the learned potential PET-MAD proposed. Each semilocal functional has its own relaxations, and any other method is a single point on those of r²SCAN+rVV10. A film is a bulk cell, strained from its own composition's stress-free wurtzite phase. The nearest checks against measurements follow, for r²SCAN+rVV10. The polarisation, against the remanent one of AlScN, AlBN, AlYN, AlGdN, GaScN and ZnMgO films: 7% off on 15 values (mark 10%); the changes are 37% off; 6 of 6 go the right way. This met our marks."], "members": [{"member": "AlN", "r²SCAN+rVV10": 147.8, "r²SCAN": 147.4, "PBEsol": 147.1, "LDA": 149.5}, {"member": "GaN", "r²SCAN+rVV10": 145.7, "r²SCAN": 144.4, "PBEsol": 145.9, "LDA": 148.9}, {"member": "Al0.67Sc0.33N", "r²SCAN+rVV10": 108.2, "r²SCAN": 108.8, "PBEsol": 105.7, "LDA": 106.3}], "agreement": {"margin": 0.3, "all methods": {"on_each_member's_sign": {"agree": 3, "disagree": 0}, "on_each_pair's_order": {"agree": 3, "disagree": 0}}, "r²SCAN against r²SCAN+rVV10": {"on_each_member's_sign": {"agree": 3, "disagree": 0}, "on_each_pair's_order": {"agree": 3, "disagree": 0}, "mean_difference": -0.367, "mean_absolute_difference_as_percent_of_the_mean_size": 0.6, "mean_absolute_difference_in_changes_between_members_as_percent_of_their_mean_size": 4.8}, "PBEsol against r²SCAN+rVV10": {"on_each_member's_sign": {"agree": 3, "disagree": 0}, "on_each_pair's_order": {"agree": 3, "disagree": 0}, "mean_difference": -1.0, "mean_absolute_difference_as_percent_of_the_mean_size": 0.8, "mean_absolute_difference_in_changes_between_members_as_percent_of_their_mean_size": 6.8}, "LDA against r²SCAN+rVV10": {"on_each_member's_sign": {"agree": 3, "disagree": 0}, "on_each_pair's_order": {"agree": 3, "disagree": 0}, "mean_difference": 1.0, "mean_absolute_difference_as_percent_of_the_mean_size": 1.7, "mean_absolute_difference_in_changes_between_members_as_percent_of_their_mean_size": 12.9}}}]}